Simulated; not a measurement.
{"formula": "Na2BaCeF8", "space_group": "I-4m2", "property": "spin–orbit splittings at the band edges", "method": {"name": "r²SCAN with spin–orbit coupling", "program": "dft", "known_error": "In our tests on 11 semiconductors with no atom heavier than tellurium, r²SCAN's split-off energies were typically 5% under the measured ones (in Carrier and Wei, arXiv:cond-mat/0403409), while its gaps are usually too narrow, and its spin splittings have had only one test against measurement (Sakano et al., arXiv:1205.3005)."}, "notes": ["The bands, and so the gap, were made self-consistent with spin–orbit coupling, with no atom moved.", "Coordinates of k are in the reciprocal axes of the conventional cell.", "The remaining notes are on the crystal's structure and ground state.", "The gap of a halide in r²SCAN is typically 25 to 35% too narrow, by our tests."], "values": {"r²SCAN_gap_without_the_coupling_eV": 2.99, "r²SCAN_gap_with_the_coupling_eV": 2.84, "valence_top_at": "Γ", "conduction_bottom_at": "zone-boundary point k = (0, 0, 1)", "valence_spin_splitting_meV": 0, "valence_spin_splitting_coefficient_α_eV_Å": "under 0.05", "conduction_spin_splitting_meV": 0, "conduction_spin_splitting_coefficient_α_eV_Å": "under 0.05"}, "structure": {"cell": {"a": 5.651, "c": 11.584}, "sites": [["Na", "2a", 0, 0, 0], ["Na", "2c", 0, 0.5, 0.25], ["Ba", "2b", 0, 0, 0.5], ["Ce", "2d", 0, 0.5, 0.75], ["F", "16j", 0.227, 0.2594, 0.8631]], "relaxed_in": "r²SCAN", "starting_structure": "a calculated one from the Alexandria database"}, "ground_state": {"method": "r²SCAN", "program": "dft", "energy_above_hull_meV_per_atom": 28, "magnetic_order": "none"}, "notes_on_the_results": {"notes": ["Without the coupling, the conduction edge at the zone-boundary point k = (0, 0, 1) has three levels within 41 meV. With it, the second pair of levels there lies 38 meV higher than the first, and the third 120 meV higher. The closest fit to one threefold level has a split-off energy of 96 meV, with the reverse of the coupling's sign in p orbitals. That doesn't count as a value, since they may be unrelated f levels of Ce.", "Without the coupling, the valence edge isn't a threefold level that lies clear of the other bands, so it gets no split-off energy.", "Spins at the valence edge: the band's two branches lie within 1 meV of each other. Near Γ they have no splitting that is linear in k, or one with a coefficient under 0.05 eV Å. The fit gives about 0.006, which is too small to be resolved here.", "Spins at the conduction edge: the band's two branches lie within 1 meV of each other. Near the zone-boundary point k = (0, 0, 1) they have no splitting that is linear in k, or one with a coefficient under 0.05 eV Å."]}, "run_times": {"this_property": ["r²SCAN+SOC single point with band energies (12 atoms, 75 k-points, with a search for the band edges over many further k-points): 44 s on 16 vCPUs (Intel Xeon)."]}}